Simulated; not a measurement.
{"formula": "Pt7InB2", "space_group": "C222", "property": "optical response and colour of a metal", "method": {"name": "r²SCAN", "program": "dft", "known_error": "In our tests on 21 metals, its reflectance near 633 nm missed the measured one by 4 percentage points in the median, but by 19 to 28 in copper, TiN and AuAl₂, and in an earlier test by 38 in VN."}, "notes": ["The spectrum is that of independent particles, without local fields or spin–orbit coupling. The free electrons' damping isn't calculated, but taken as 0.1 eV. The transitions between bands are smeared by 0.1 eV, and their lifetimes, which would smooth peaks and dips, are left out.", "A reflectance is a flat surface's at normal incidence, and the colour is that of its mirror reflection in daylight. They and ε are means over polarisations. The film is free-standing and has that mean ε, and the sunlight is AM1.5G. The sphere is far smaller than the wavelength, and a value for a range is a mean over photon energy.", "The lowest plasmon is taken as the first energy at which ε₁ rises through zero with an ε₂ under 2, or under 5 if that zero is sharp. The strongest peak of energy loss can lie far higher. Over 8 eV ε₁ often grazes zero, so the plasmon can be many eV wide, and another zero could have counted. Its energy hasn't been tested against measurement."], "structure": {"cell": {"a": 3.951, "b": 18.624, "c": 3.921}, "sites": [["Pt", "2a", 0, 0, 0], ["Pt", "4g", 0, 0.3854, 0], ["Pt", "4h", 0, 0.1144, 0.5], ["Pt", "4k", 0.25, 0.25, 0.7419], ["In", "2c", 0.5, 0, 0.5], ["B", "4g", 0, 0.1649, 0]], "relaxed_in": "r²SCAN", "starting_structure": "a guess, made by putting other elements into another crystal's structure, and relaxing or resizing it with learned potentials"}, "values": {"unscreened_plasma_energy_of_free_electrons_eV": 4.07, "least_unscreened_plasma_energy_over_polarisations_eV": 2.9, "polarisation_of_plasmon_and_onset": "along c", "lowest_plasmon_eV": 21.52, "interband_onset_eV": null, "reflectance_percent": {"450 nm": 51, "550 nm": 56, "633 nm": 56, "650 nm": 57}, "permittivity_at_633_nm": {"ε1": -1.8, "ε2": 21}, "interband_ε2": {"0.5 eV": 100, "0.75 eV": 59, "1 eV": 41, "1.25 eV": 34, "1.5 eV": 28, "2 eV": 21, "3 eV": 14, "5 eV": 8.0}, "plasmonic_quality_−ε1/ε2_at_633_nm": 0.08, "colour_CIELAB": {"L*": 79, "a*": -1, "b*": 4, "C*": 4}, "sunlight_absorbed_by_an_opaque_piece_percent": 39, "daylight_through_a_10_nm_film_percent": 22, "width_of_hyperbolic_range_eV": 0.0, "absorption_of_a_small_sphere_in_water_um2_per_um3": {"400 to 700 nm": 15, "700 to 1350 nm": 4.6}, "mean_interband_ε2_from_800_to_2500_nm": 47}, "ground_state": {"method": "r²SCAN", "program": "dft", "energy_above_hull_meV_per_atom": 0, "magnetic_order": "none"}, "notes_on_the_results": {"notes": ["The free electrons' plasma energy is 4.07 eV (4.4 along a, 2.9 along b and 4.6 along c). The plasmon is given for light polarised along c, where the crystal conducts best. That polarisation's ε₁ first rises through zero at 1.20 eV, but with an ε₂ of 29 that is too damped to count as a plasmon. The lowest zero that is sharp, or has little loss, is the plasmon at 21.52 eV.", "For light polarised along c, the ε₂ of the transitions between bands is already over 1 at 0.3 eV, the lowest energy that is looked at, so no onset is given. A clear window, in which it stays under 1 just above the plasmon, is looked for only where the plasmon lies under 5 eV.", "At 633 nm, depending on the polarisation, it reflects 59% along a, 54% along b and 55% along c, a contrast of 5 points.", "The absorption of a small sphere of it in water has no strong, clear peak between 0.5 and 5 eV, but rises to 60 μm² per μm³ by 5 eV. The sphere's plasmon needs ε₁ near −3.5 and a small ε₂.", "From 2.48 eV to 3.69 eV, ε₁ is negative for one polarisation and positive for another, and that is the widest of several such stretches. But to count as hyperbolic it has to be larger in size than ε₂ in both, and no such range is 0.05 eV wide. Within that stretch it comes nearest at 2.72 eV, where ε is −2.4 + 15i along a, 1.1 + 14i along b and −3.1 + 16i along c."]}, "run_times": {"this_property": ["r²SCAN single point with independent-particle optics (10 atoms, 432 k-points, 216-point k-mesh for the optics, 154 bands, k·p interpolation between the k-points): 2.2 min on 4 vCPUs (AMD EPYC)."]}}